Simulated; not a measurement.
{"formula": "MgMn3Se4", "space_group": "Pmn2_1", "property": "band gap and magnetic moments under pressure", "method": {"name": "r²SCAN+rVV10, from cells of slightly less and more volume with the shape and atoms relaxed, at 0 K", "program": "dft", "known_error": "In our tests of r²SCAN on nine mostly stiff crystals without moments, the gap's dE/d ln V was on average 1.0 eV from the measured one and its dE/dP 7 meV per GPa, though a soft crystal's error per GPa can be many times that, and those tests say nothing of a magnet's slopes."}, "notes": ["The remaining notes are on the crystal's structure and ground state.", "Without a U, the gap in r²SCAN+rVV10 of a compound with moments on an open d shell can be several times too narrow.", "r²SCAN+rVV10 can choose the wrong magnetic order, or give one to a crystal that really has none."], "caution": "Some of these results are doubtful; see the notes after them.", "structure": {"cell": {"a": 8.296, "b": 7.153, "c": 6.76}, "sites": [["Mg", "2a", 0, 0.1656, 0], ["Mn", "2a", 0, 0.8319, 0.4991], ["Mn", "4b", 0.2499, 0.3341, 0.4991], ["Se", "2a", 0, 0.1649, 0.3803], ["Se", "2a", 0, 0.8279, 0.8741], ["Se", "4b", 0.2476, 0.6658, 0.374]], "relaxed_in": "r²SCAN+rVV10", "starting_structure": "a calculated one from the Alexandria database"}, "values": {"gap_slope_with_pressure_meV_per_GPa": -44.5, "gap_slope_with_log_volume_eV": 2.38, "least_direct_gap_slope_with_log_volume_eV": null, "log_moment_slope_with_log_volume": 0.18, "hydrostatic_bulk_modulus_GPa": 53.5}, "ground_state": {"method": "r²SCAN+rVV10", "program": "dft", "energy_above_hull_meV_per_atom": 32, "band_gap_eV": 2.4, "magnetic_order": "antiferromagnetic"}, "notes_on_the_results": {"notes": ["With 2% less and more volume (steps of 0.02 in ln V), and the shape and atoms relaxed, in the same magnetic order, the pressure changes by +1.11 and −1.03 GPa, which is a bulk modulus of 53.5 GPa. Each 1% of volume changes a by 0.33%, b by 0.36% and c by 0.31%.", "The r²SCAN+rVV10 gap changes by −50 meV when squeezed and by +45 meV when stretched, so dE/d ln V is 2.38 eV and dE/dP is −44.5 meV per GPa.", "The least direct gap changes by 0 meV when squeezed and by −47 meV when stretched. Those make no single slope. The squeezed side alone gives a dE/d ln V of 0.01 eV and the stretched side −2.37, and neither counts as a result.", "The integral of the spin density's size, which is 1.78 μB per atom, changes by −0.38% when squeezed and by +0.36% when stretched, so d ln m/d ln V is 0.18.", "The remaining notes are on the crystal's structure and ground state.", "A non-collinear magnetic order, of which none was calculated, is likely to be lower.", "In its magnetic order, a distortion strains the crystal by up to 0.4%, which is averaged out in the structure that is given."]}, "run_times": {"this_property": ["r²SCAN+rVV10 relaxation in a fixed cell, 9 runs (32 atoms, 54 k-points, spin-polarised): from 67 s (3 steps) to 2.2 min (4 steps) on 16 vCPUs (AMD EPYC), summing to 14 min.", "r²SCAN+rVV10 single point with band energies, 3 runs (32 atoms, 54 k-points, spin-polarised): from 71 s (bands at 23 k-points) to 1.7 min (bands at 24 k-points) on 16 vCPUs (AMD EPYC), summing to 4.2 min.", "Together these used 5.0 vCPU-hours."]}}